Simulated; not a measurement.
{"formula": "Sc6Au5Zn", "space_group": "Cmmm", "property": "orbital make-up of the electronic states", "method": {"name": "r²SCAN, with Löwdin's projections of the states", "program": "our DFT code", "known_error": "In our tests on 61 crystals, our DFT code and VASP agreed within 0.05 eV on a centre and 1 point on a share nine times in ten, but another choice of orbitals often changes a share by 10 to 60% of itself, and typically moves a centre by 0.1 eV, or by 0.3 for an early metal's d and 0.7 for a metal's p."}, "notes": ["Our DFT code projects the states on free atoms' orbitals, made orthogonal by Löwdin's method, and our own script averages over energy, so counts and shares are approximate.", "A shell's centre is the mean energy of the middle 80% of its filled states, over all its element's atoms, and its marks are the means around their 10% and 90% points. Its count includes its share of the bonds, so a formally empty shell has one too.", "In our tests against measurement (in arXiv:1505.05245 and arXiv:2007.11150), r²SCAN put the d states of Zn and Cd 1.6 to 3.2 eV too high.", "Energies are from the Fermi level, and states are counted down to −12 eV, or −17 for Sc 3d and Zn 3d. A shell may have gaps between its marks, so its centre is a mean and needn't be a level. Weight in a distant band can pull a mark far out, and the centre too.", "Densities of states are of both spins, and are converged to about 5%, except beside narrow peaks and in dips. Those at the Fermi level are averaged over about 0.1 eV, so beside a steep edge they take in its tail.", "The rest of the states lies in shells that aren't named, such as most elements' outer s, or in no orbital, as between the atoms. Most metals' empty p shells aren't projected on, so their neighbours' counts and shares take in part of that weight.", "The d shell of Sc is wide enough to take in part of the neighbours' states, so its weight in the filled states and at the Fermi level can be too high.", "These states are calculated without spin–orbit coupling, which would split Au 5d."], "structure": {"cell": {"a": 4.745, "b": 14.465, "c": 6.738}, "sites": [["Sc", "4k", 0, 0, 0.2438], ["Sc", "8n", 0, 0.3328, 0.2545], ["Au", "2b", 0.5, 0, 0], ["Au", "4i", 0, 0.1738, 0], ["Au", "4j", 0, 0.1492, 0.5], ["Zn", "2c", 0.5, 0, 0.5]], "relaxed_in": "r²SCAN", "starting_structure": "a calculated one from the Alexandria database"}, "values": {"filled_shells": {"Sc 3d": {"electrons_per_atom": 1.9, "centre_eV": -2.29, "lower_mark_eV": -5.8, "upper_mark_eV": -0.3}, "Au 5d": {"electrons_per_atom": 9.6, "centre_eV": -5.26, "lower_mark_eV": -6.0, "upper_mark_eV": -4.2}, "Zn 3d": {"electrons_per_atom": 9.9, "centre_eV": -7.38, "lower_mark_eV": -7.4, "upper_mark_eV": -7.2}}, "states_at_the_fermi_level_per_eV_per_atom": 0.58, "mean_states_per_eV_per_atom_in_ranges_from_the_fermi_level": {"−1.5 to 0 eV": 0.58, "−0.3 to 0 eV": 0.57, "0 to 0.3 eV": 0.59, "0 to 1.5 eV": 1.06}, "shares_at_the_fermi_level_percent": {"Sc 3d": 66, "Au 5d": 6, "the rest": 28}, "states_at_the_fermi_level_per_eV_per_atom_of_its_element": {"Sc 3d": 0.77, "Au 5d": 0.078, "Zn 3d": 0.014}}, "ground_state": {"method": "r²SCAN", "program": "our DFT code", "energy_above_hull_meV_per_atom": 0, "magnetic_order": "none"}, "notes_on_the_results": {"notes": ["Within 1.5 eV of the Fermi level the density of states, per eV and atom and averaged over about 0.1 eV, is highest (1.48) at +1.25 eV. Within 1.5 eV of the Fermi level it is lowest (0.41) at the lower end of that range."]}, "run_times": {"this_property": ["Our DFT code, r²SCAN single point with density of states (12 atoms, 384 k-points, 2,250-point k-mesh for the density of states): 49 s on 16 vCPUs (AMD EPYC)."]}}